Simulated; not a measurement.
{"formula": "AlCrTiO6", "space_group": "P4_2nm", "property": "magnetic ground state among collinear orders", "method": {"name": "r²SCAN+U (U = 1 eV on Cr and 1.4 eV on Ti)", "program": "dft", "known_error": "On oxides and halides with a U in our tests, it told rightly whether a magnet has a net moment or is an antiferromagnet in 158 of 184, missed measured ordered moments by 0.3 μB on average, and gave an order to 10 of 11 that really have none. Its competing phases and elements may have used any of our builds. Put on one zero, their energies agreed within 0.13 meV per atom in nine of ten, but about one magnetic run in fifty ended in another state."}, "notes": ["The moments are spins alone, and a site's is that within a sphere whose radius is about 0.4 of its atom's shortest bond.", "A label such as O1 counts that element's sites, in the structure's order.", "The polarisation is averaged over about 0.1 eV."], "caution": "Some of these results are doubtful; see the notes after them.", "structure": {"cell": {"a": 4.441, "c": 8.698}, "sites": [["Al", "2a", 0, 0, 0], ["Cr", "2a", 0, 0, 0.3296], ["Ti", "2a", 0, 0, 0.6598], ["O", "4c", 0.1904, 0.1904, 0.17], ["O", "4c", 0.2004, 0.2004, 0.4987], ["O", "4c", 0.2077, 0.2077, 0.84]], "relaxed_in": "r²SCAN+U (U = 1 eV on Cr and 1.4 eV on Ti)", "starting_structure": "a calculated one from the Alexandria database"}, "values": {"magnetic_order": "ferromagnetic", "kind_of_order_is_decided_in_this_method": false, "net_moment_μB_per_formula_unit": 1.0, "magnetisation_T": 0.14, "site_moments_μB": {"Cr": 1.14, "O1": -0.06, "O2": -0.04, "O3": -0.1}, "spin_polarisation_at_fermi_level_percent": 100, "whole_band_gap_of_the_insulating_spin_eV": 1.67, "list_of_orders": [{"order": "parallel spins", "energy_meV_per_magnetic_atom": 0}, {"order": "spins opposed in none of the Cr–Cr pairs at 4.44 Å and half at 5.36 Å", "energy_meV_per_magnetic_atom": 2.5}, {"order": "spins opposed in none of the Cr–Cr pairs at 4.44 Å and all at 5.36 Å", "energy_meV_per_magnetic_atom": 4.7}, {"order": "spins opposed in half of the Cr–Cr pairs at 4.44 Å and half at 5.36 Å", "energy_meV_per_magnetic_atom": 6.5}, {"order": "spins opposed in all of the Cr–Cr pairs at 4.44 Å and half at 5.36 Å", "energy_meV_per_magnetic_atom": 8.1}]}, "ground_state": {"method": "r²SCAN+U", "program": "dft", "energy_above_hull_meV_per_atom": 99}, "notes_on_the_results": {"notes": ["By their coarse meshes of k-points, the list's energies can be several meV off.", "The magnetic order is undecided, since the lowest states are too close to rank with confidence. One of them has opposed spins and no net moment, and the values are for another.", "This is the lowest state found from 14 collinear starts. The list's distances and energies, per Cr, are from rougher runs with fewer k-points, on the structure relaxed from parallel spins. With the full k-points, and relaxed only where that promised a gain, the best other state of short period (spins opposed in none of the pairs at 4.44 Å and all at 5.36 Å) lies 4.6 meV per Cr higher. An order that turns over less often, as with two layers up and two down, or unevenly, as with one spin in four, lies closer to parallel spins, at +2.5 meV per Cr with the full k-points, but isn't counted as the best other state. The list leaves out further states, from +8.1 up.", "The electrons with a U may settle in several states, and this is the lowest that a search found in this cell.", "It is a half-metal, with its gap in the minority spin.", "The crystal comes out as a metal with its U, which suits insulators: a U favours moments, and an order of charges or orbitals that would open a gap can be missed."]}}